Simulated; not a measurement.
{"material": "β-In₀.₂₅Ga₁.₇₅O₃/β-Al₀.₅In₀.₂₅Ga₁.₂₅O₃ on β-In₀.₂₅Ga₁.₇₅O₃(010)", "family": "junctions of β-Ga₂O₃'s alloys", "design": {"substrate": "beta-In0.25Ga1.75O3", "face": "010", "first": "beta-In0.25Ga1.75O3", "second": "beta-Al0.5In0.25Ga1.25O3"}, "junction": "β-In₀.₂₅Ga₁.₇₅O₃/β-Al₀.₅In₀.₂₅Ga₁.₂₅O₃ on β-In₀.₂₅Ga₁.₇₅O₃(010)", "structure": "β-gallia", "substrate": "β-In₀.₂₅Ga₁.₇₅O₃", "face": "(010)", "method": {"program": "dft", "version": "0.2.0 for most permittivities and relaxations of superlattices", "settings": "PAW at 520 eV. Each layer is relaxed in r²SCAN as a strained bulk crystal. Its band edges are those of a dielectric-dependent hybrid, which is PBE0 with its share of exact exchange set once to the inverse of the layer's electronic permittivity in r²SCAN. r²SCAN adds the shifts from a finer k-mesh and from spin–orbit coupling. The potentials at the atoms of an r²SCAN superlattice line up the two layers, whose middles are held while the interfaces relax, and the barriers are the mean of its two interfaces'."}, "check_against_measurements": {"summary": "The barrier for electrons was compared with 10 measured junctions of β-(Al,Ga)₂O₃ on β-Ga₂O₃ (Bhuiyan et al., 2020, 2021 and 2023; Wakabayashi et al., 2018), each a valence offset from photoemission plus measured gaps, with up to 52% Al, which was rounded to eighths. Its mean error was 0.07 eV in a value and 0.12 eV in a change between two junctions, but nine of the ten come from one laboratory and are uncertain by 0.15 to 0.2 eV, and four are on (100), which isn't offered here since its calculated value depends by up to 0.2 eV on where the alloy's cell is cut. The barrier for holes, on which the type of alignment rests, failed its check, and the face's effect, alloys with In or more Al, other substrates and the gaps are unchecked.", "properties": {"barrier for electrons": {"bar": "met", "least_change_taken_as_resolved": "0.2 eV"}}, "failed": {"barrier for holes": "an error in a change of 0.133 eV, against a bar of 0.06 and 0.125 for predicting no change"}}, "warnings": "An alloy is one small ordered cell, the interfaces are undoped, and the atoms don't vibrate. Whether a layer could be grown, or would relax its strain, separate or take another structure, is untested.", "definitions": "The barrier for electrons is the second layer's conduction edge less the first's, and that for holes is the first's valence edge less the second's. Of the four methods, the last is the result, and the only one that the check against measurements speaks of. The substrate only sets the lattice in the plane. Strain is positive under tension, against a lattice that in an alloy is interpolated linearly between calculated ones.", "barriers_from_the_first_layer_into_the_second_eV": {"r²SCAN": {"electrons": 0.402, "holes": -0.21}, "HSE06": {"electrons": 0.369, "holes": -0.209}, "dielectric-dependent hybrid": {"electrons": 0.427, "holes": -0.107}, "that hybrid with spin–orbit coupling": {"electrons": 0.427, "holes": -0.107}}, "calculated_alignment": "staggered (type II)", "layers": [{"material": "β-In₀.₂₅Ga₁.₇₅O₃", "is_an_ordered_model_of_an_alloy": true, "strains_along_the_cell_vectors_in_the_plane_percent": [0.0, 0.0], "principal_strains_in_the_plane_percent": [0.0, 0.0], "strain_along_the_growth_percent": 0.03, "mean_bonds_A": {"In–O": 2.141, "Ga–O": 2.011, "Ga–O in tetrahedra": 1.848}, "electronic_permittivity_r2scan": 3.82, "share_of_exact_exchange": 0.262, "orbitals_of_the_edges_r2scan": {"valence": {"O 2p": 0.984, "Ga 3d": 0.011}, "conduction": {"O 2s": 0.308, "O 2p": 0.015, "In 5s": 0.106, "Ga 4s": 0.559, "Ga 4p": 0.011}}, "gap_eV": {"r²SCAN": 2.782, "HSE06": 3.912, "dielectric-dependent hybrid": 4.746, "that hybrid with spin–orbit coupling": 4.747}, "structure_before_relaxing_A": {"symbols": ["O", "O", "O", "O", "O", "O", "O", "O", "O", "O", "O", "O", "In", "Ga", "Ga", "Ga", "Ga", "Ga", "Ga", "Ga"], "cell": [[5.861, 0.0, 0.0], [-2.865968, 12.101253, 0.0], [0.0, 0.0, 3.086]], "positions": [[0.171825, 1.996707, 0.0], [2.803931, 2.093517, 0.0], [0.084757, 6.002222, 0.0], [2.910275, 6.099032, 0.0], [0.191102, 10.007736, 0.0], [2.823207, 10.104546, 0.0], [4.343259, 0.048405, 1.543], [1.624086, 3.95711, 1.543], [4.256191, 4.05392, 1.543], [-1.261159, 8.047333, 1.543], [1.370947, 8.144143, 1.543], [-1.348227, 12.052848, 1.543], [3.046217, 4.114426, 0.0], [-0.051185, 7.986827, 0.0], [1.381799, 1.9362, 1.543], [1.613233, 10.165053, 1.543], [4.401558, 1.089113, 0.0], [-1.406526, 11.01214, 0.0], [0.026458, 4.961514, 1.543], [2.968574, 7.139739, 1.543]]}, "structure_after_relaxing_A": {"symbols": ["O", "O", "O", "O", "O", "O", "O", "O", "O", "O", "O", "O", "In", "Ga", "Ga", "Ga", "Ga", "Ga", "Ga", "Ga"], "cell": [[5.861, 0.0, 0.0], [-2.865968, 12.101253, 0.0], [0.0, 0.0, 3.086981]], "positions": [[0.136097, 1.854593, 0.0], [2.745886, 1.959608, 0.0], [0.1395, 6.067991, 0.0], [2.956919, 6.281229, 0.0], [0.186594, 10.015025, 0.0], [2.810455, 10.108569, 0.0], [4.326819, 0.004316, 1.54349], [1.513977, 3.885846, 1.54349], [4.414574, 4.054143, 1.54349], [-1.205242, 8.082825, 1.54349], [1.381438, 8.207431, 1.54349], [-1.386282, 11.984936, 1.54349], [3.024133, 4.14363, 0.0], [-0.011925, 8.022356, 0.0], [1.319384, 1.822645, 1.54349], [1.597009, 10.188692, 1.54349], [4.357974, 1.011979, 0.0], [-1.42324, 10.978329, 0.0], [0.061855, 5.051211, 1.54349], [3.004398, 7.287177, 1.54349]]}}, {"material": "β-Al₀.₅In₀.₂₅Ga₁.₂₅O₃", "is_an_ordered_model_of_an_alloy": true, "strains_along_the_cell_vectors_in_the_plane_percent": [0.81, 0.91], "principal_strains_in_the_plane_percent": [0.8, 0.95], "strain_along_the_growth_percent": -0.76, "mean_bonds_A": {"In–O": 2.141, "Ga–O": 2.004, "Al–O": 1.962, "Ga–O in tetrahedra": 1.851}, "electronic_permittivity_r2scan": 3.61, "share_of_exact_exchange": 0.277, "orbitals_of_the_edges_r2scan": {"valence": {"O 2p": 0.983, "Ga 3d": 0.009}, "conduction": {"O 2s": 0.291, "O 2p": 0.064, "In 5s": 0.138, "Ga 4s": 0.415, "Ga 4p": 0.01, "Al 3s": 0.077}}, "gap_eV": {"r²SCAN": 2.974, "HSE06": 4.072, "dielectric-dependent hybrid": 5.066, "that hybrid with spin–orbit coupling": 5.067}, "structure_before_relaxing_A": {"symbols": ["O", "O", "O", "O", "O", "O", "O", "O", "O", "O", "O", "O", "In", "Ga", "Al", "Al", "Ga", "Ga", "Ga", "Ga"], "cell": [[5.861, 0.0, 0.0], [-2.865968, 12.101253, 0.0], [0.0, 0.0, 3.038148]], "positions": [[0.171825, 1.996707, 0.0], [2.803931, 2.093517, 0.0], [0.084757, 6.002222, 0.0], [2.910275, 6.099032, 0.0], [0.191102, 10.007736, 0.0], [2.823207, 10.104546, 0.0], [4.343259, 0.048405, 1.519074], [1.624086, 3.95711, 1.519074], [4.256191, 4.05392, 1.519074], [-1.261159, 8.047333, 1.519074], [1.370947, 8.144143, 1.519074], [-1.348227, 12.052848, 1.519074], [3.046217, 4.114426, 0.0], [-0.051185, 7.986827, 0.0], [1.381799, 1.9362, 1.519074], [1.613233, 10.165053, 1.519074], [4.401558, 1.089113, 0.0], [-1.406526, 11.01214, 0.0], [0.026458, 4.961514, 1.519074], [2.968574, 7.139739, 1.519074]]}, "structure_after_relaxing_A": {"symbols": ["O", "O", "O", "O", "O", "O", "O", "O", "O", "O", "O", "O", "In", "Ga", "Al", "Al", "Ga", "Ga", "Ga", "Ga"], "cell": [[5.861, 0.0, 0.0], [-2.865968, 12.101253, 0.0], [0.0, 0.0, 3.03074]], "positions": [[0.177247, 1.808526, -0.0], [2.716698, 1.927408, 0.0], [0.158722, 6.076637, -0.0], [2.951813, 6.26934, 0.0], [0.217427, 10.053836, 0.0], [2.765956, 10.1563, -0.0], [4.325434, -0.041788, 1.51537], [1.477039, 3.80662, 1.51537], [4.412016, 4.030664, 1.51537], [-1.200606, 8.108647, 1.51537], [1.409879, 8.282192, 1.51537], [-1.387207, 12.030263, 1.51537], [2.99921, 4.117273, 0.0], [0.013416, 8.05289, -0.0], [1.321642, 1.791706, 1.51537], [1.590745, 10.214688, 1.51537], [4.367349, 1.005221, -0.0], [-1.43396, 10.986875, -0.0], [0.060304, 5.025473, 1.51537], [3.007198, 7.309761, 1.51537]]}}], "superlattice": {"thicknesses_A": {"β-Al₀.₅In₀.₂₅Ga₁.₂₅O₃": 10.6, "β-In₀.₂₅Ga₁.₇₅O₃": 10.8}, "atoms_held": [2, 5, 9, 12, 16, 19, 22, 25, 29, 32, 36, 39, 44, 47, 50, 53, 58, 61, 64, 67, 71, 74, 78, 81, 85, 88, 93, 96, 100, 103, 107, 110, 113, 116, 121, 124, 127, 130, 135, 138], "structure_before_relaxing_A": {"symbols": ["O", "O", "O", "O", "O", "O", "O", "O", "O", "O", "O", "O", "O", "O", "O", "O", "O", "O", "O", "O", "O", "O", "O", "O", "O", "O", "O", "O", "O", "O", "O", "O", "O", "O", "O", "O", "O", "O", "O", "O", "O", "O", "In", "In", "In", "In", "Ga", "Ga", "Ga", "Al", "Al", "Al", "Al", "Al", "Al", "Al", "Ga", "Ga", "Ga", "Ga", "Ga", "Ga", "Ga", "Ga", "Ga", "Ga", "Ga", "Ga", "Ga", "Ga", "O", "O", "O", "O", "O", "O", "O", "O", "O", "O", "O", "O", "O", "O", "O", "O", "O", "O", "O", "O", "O", "O", "O", "O", "O", "O", "O", "O", "O", "O", "O", "O", "O", "O", "O", "O", "O", "O", "O", "O", "O", "O", "In", "In", "In", "Ga", "Ga", "Ga", "Ga", "Ga", "Ga", "Ga", "Ga", "Ga", "Ga", "Ga", "Ga", "Ga", "Ga", "Ga", "Ga", "Ga", "Ga", "Ga", "Ga", "Ga", "Ga", "Ga", "Ga", "Ga"], "cell": [[5.861, 0.0, 0.0], [-2.865968, 12.101253, 0.0], [0.0, 0.0, 21.412024]], "positions": [[0.177247, 1.808526, 0.0], [0.177247, 1.808526, 3.03074], [0.177247, 1.808526, 6.06148], [0.177247, 1.808526, 9.09222], [2.716698, 1.927408, 3.03074], [2.716698, 1.927408, 6.06148], [2.716698, 1.927408, 9.09222], [0.158722, 6.076637, 0.0], [0.158722, 6.076637, 3.03074], [0.158722, 6.076637, 6.06148], [0.158722, 6.076637, 9.09222], [2.951813, 6.26934, 3.03074], [2.951813, 6.26934, 6.06148], [2.951813, 6.26934, 9.09222], [0.217427, 10.053836, 0.0], [0.217427, 10.053836, 3.03074], [0.217427, 10.053836, 6.06148], [0.217427, 10.053836, 9.09222], [2.765956, 10.1563, 3.03074], [2.765956, 10.1563, 6.06148], [2.765956, 10.1563, 9.09222], [1.459466, 12.059465, 1.51537], [1.459466, 12.059465, 4.54611], [1.459466, 12.059465, 7.57685], [1.477039, 3.80662, 1.51537], [1.477039, 3.80662, 4.54611], [1.477039, 3.80662, 7.57685], [1.477039, 3.80662, 10.60759], [4.412016, 4.030664, 1.51537], [4.412016, 4.030664, 4.54611], [4.412016, 4.030664, 7.57685], [-1.200606, 8.108647, 1.51537], [-1.200606, 8.108647, 4.54611], [-1.200606, 8.108647, 7.57685], [-1.200606, 8.108647, 10.60759], [1.409879, 8.282192, 1.51537], [1.409879, 8.282192, 4.54611], [1.409879, 8.282192, 7.57685], [-1.387207, 12.030263, 1.51537], [-1.387207, 12.030263, 4.54611], [-1.387207, 12.030263, 7.57685], [-1.387207, 12.030263, 10.60759], [2.99921, 4.117273, 0.0], [2.99921, 4.117273, 3.03074], [2.99921, 4.117273, 6.06148], [2.99921, 4.117273, 9.09222], [0.013416, 8.05289, 3.03074], [0.013416, 8.05289, 6.06148], [0.013416, 8.05289, 9.09222], [1.321642, 1.791706, 1.51537], [1.321642, 1.791706, 4.54611], [1.321642, 1.791706, 7.57685], [1.590745, 10.214688, 1.51537], [1.590745, 10.214688, 4.54611], [1.590745, 10.214688, 7.57685], [1.590745, 10.214688, 10.60759], [4.367349, 1.005221, 0.0], [4.367349, 1.005221, 3.03074], [4.367349, 1.005221, 6.06148], [4.367349, 1.005221, 9.09222], [-1.43396, 10.986875, 3.03074], [-1.43396, 10.986875, 6.06148], [-1.43396, 10.986875, 9.09222], [0.060304, 5.025473, 1.51537], [0.060304, 5.025473, 4.54611], [0.060304, 5.025473, 7.57685], [3.007198, 7.309761, 1.51537], [3.007198, 7.309761, 4.54611], [3.007198, 7.309761, 7.57685], [3.007198, 7.309761, 10.60759], [0.136097, 1.854593, 12.151081], [0.136097, 1.854593, 15.238062], [0.136097, 1.854593, 18.325043], [2.745886, 1.959608, 12.151081], [2.745886, 1.959608, 15.238062], [2.745886, 1.959608, 18.325043], [2.745886, 1.959608, 0.0], [0.1395, 6.067991, 12.151081], [0.1395, 6.067991, 15.238062], [0.1395, 6.067991, 18.325043], [2.956919, 6.281229, 12.151081], [2.956919, 6.281229, 15.238062], [2.956919, 6.281229, 18.325043], [2.956919, 6.281229, 0.0], [0.186594, 10.015025, 12.151081], [0.186594, 10.015025, 15.238062], [0.186594, 10.015025, 18.325043], [2.810455, 10.108569, 12.151081], [2.810455, 10.108569, 15.238062], [2.810455, 10.108569, 18.325043], [2.810455, 10.108569, 0.0], [4.326819, 0.004316, 10.60759], [4.326819, 0.004316, 13.694571], [4.326819, 0.004316, 16.781552], [4.326819, 0.004316, 19.868533], [1.513977, 3.885846, 13.694571], [1.513977, 3.885846, 16.781552], [1.513977, 3.885846, 19.868533], [4.414574, 4.054143, 10.60759], [4.414574, 4.054143, 13.694571], [4.414574, 4.054143, 16.781552], [4.414574, 4.054143, 19.868533], [-1.205242, 8.082825, 13.694571], [-1.205242, 8.082825, 16.781552], [-1.205242, 8.082825, 19.868533], [1.381438, 8.207431, 10.60759], [1.381438, 8.207431, 13.694571], [1.381438, 8.207431, 16.781552], [1.381438, 8.207431, 19.868533], [-1.386282, 11.984936, 13.694571], [-1.386282, 11.984936, 16.781552], [-1.386282, 11.984936, 19.868533], [3.024133, 4.14363, 12.151081], [3.024133, 4.14363, 15.238062], [3.024133, 4.14363, 18.325043], [-0.011925, 8.022356, 12.151081], [-0.011925, 8.022356, 15.238062], [-0.011925, 8.022356, 18.325043], [-0.011925, 8.022356, 0.0], [1.319384, 1.822645, 10.60759], [1.319384, 1.822645, 13.694571], [1.319384, 1.822645, 16.781552], [1.319384, 1.822645, 19.868533], [1.597009, 10.188692, 13.694571], [1.597009, 10.188692, 16.781552], [1.597009, 10.188692, 19.868533], [4.357974, 1.011979, 12.151081], [4.357974, 1.011979, 15.238062], [4.357974, 1.011979, 18.325043], [-1.42324, 10.978329, 12.151081], [-1.42324, 10.978329, 15.238062], [-1.42324, 10.978329, 18.325043], [-1.42324, 10.978329, 0.0], [0.061855, 5.051211, 10.60759], [0.061855, 5.051211, 13.694571], [0.061855, 5.051211, 16.781552], [0.061855, 5.051211, 19.868533], [3.004398, 7.287177, 13.694571], [3.004398, 7.287177, 16.781552], [3.004398, 7.287177, 19.868533]]}, "structure_after_relaxing_A": {"symbols": ["O", "O", "O", "O", "O", "O", "O", "O", "O", "O", "O", "O", "O", "O", "O", "O", "O", "O", "O", "O", "O", "O", "O", "O", "O", "O", "O", "O", "O", "O", "O", "O", "O", "O", "O", "O", "O", "O", "O", "O", "O", "O", "In", "In", "In", "In", "Ga", "Ga", "Ga", "Al", "Al", "Al", "Al", "Al", "Al", "Al", "Ga", "Ga", "Ga", "Ga", "Ga", "Ga", "Ga", "Ga", "Ga", "Ga", "Ga", "Ga", "Ga", "Ga", "O", "O", "O", "O", "O", "O", "O", "O", "O", "O", "O", "O", "O", "O", "O", "O", "O", "O", "O", "O", "O", "O", "O", "O", "O", "O", "O", "O", "O", "O", "O", "O", "O", "O", "O", "O", "O", "O", "O", "O", "O", "O", "In", "In", "In", "Ga", "Ga", "Ga", "Ga", "Ga", "Ga", "Ga", "Ga", "Ga", "Ga", "Ga", "Ga", "Ga", "Ga", "Ga", "Ga", "Ga", "Ga", "Ga", "Ga", "Ga", "Ga", "Ga", "Ga", "Ga"], "cell": [[5.861, 0.0, 0.0], [-2.865968, 12.101253, 0.0], [0.0, 0.0, 21.412024]], "positions": [[0.156827, 1.828397, 0.051882], [0.176959, 1.812162, 3.037346], [0.177247, 1.808526, 6.06148], [0.143358, 1.823781, 9.036149], [2.717451, 1.929913, 3.034663], [2.716698, 1.927408, 6.06148], [2.729927, 1.939497, 9.04483], [0.149308, 6.07298, -0.019046], [0.159017, 6.07114, 3.026646], [0.158722, 6.076637, 6.06148], [0.153603, 6.081015, 9.100763], [2.952356, 6.273516, 3.026648], [2.951813, 6.26934, 6.06148], [2.951992, 6.279396, 9.1069], [0.202442, 10.034935, 0.038503], [0.216541, 10.050395, 3.033009], [0.217427, 10.053836, 6.06148], [0.214321, 10.045375, 9.095795], [2.766578, 10.154267, 3.03929], [2.765956, 10.1563, 6.06148], [2.755531, 10.14937, 9.088129], [1.457528, 12.050674, 1.518459], [1.459466, 12.059465, 4.54611], [1.452464, 12.04697, 7.570154], [1.485704, 3.817535, 1.509314], [1.477039, 3.80662, 4.54611], [1.483031, 3.815569, 7.58087], [1.501499, 3.87641, 10.629695], [4.410355, 4.042555, 1.506937], [4.412016, 4.030664, 4.54611], [4.410811, 4.047706, 7.578307], [-1.199258, 8.093787, 1.509313], [-1.200606, 8.108647, 4.54611], [-1.201533, 8.110582, 7.581509], [-1.201489, 8.095921, 10.627673], [1.406089, 8.270424, 1.518081], [1.409879, 8.282192, 4.54611], [1.407929, 8.277908, 7.576327], [-1.383985, 12.036212, 1.51794], [-1.387207, 12.030263, 4.54611], [-1.389316, 12.025026, 7.581517], [-1.387061, 11.986898, 10.620198], [3.011369, 4.128836, -0.02055], [3.001567, 4.126201, 3.026947], [2.99921, 4.117273, 6.06148], [3.011278, 4.130451, 9.102967], [0.012272, 8.042132, 3.02749], [0.013416, 8.05289, 6.06148], [0.008221, 8.045193, 9.103131], [1.335631, 1.802227, 1.536754], [1.321642, 1.791706, 4.54611], [1.330553, 1.794122, 7.559812], [1.58218, 10.201364, 1.537022], [1.590745, 10.214688, 4.54611], [1.588022, 10.20449, 7.569884], [1.578344, 10.198285, 10.599009], [4.362028, 1.007921, 0.012781], [4.368999, 1.00488, 3.031037], [4.367349, 1.005221, 6.06148], [4.35376, 0.986817, 9.085139], [-1.4343, 10.985429, 3.031125], [-1.43396, 10.986875, 6.06148], [-1.441276, 10.966898, 9.088293], [0.064098, 5.027272, 1.503476], [0.060304, 5.025473, 4.54611], [0.065752, 5.029733, 7.582005], [3.005053, 7.306457, 1.503041], [3.007198, 7.309761, 4.54611], [3.007393, 7.306799, 7.582101], [3.001564, 7.308954, 10.633415], [0.122045, 1.84479, 12.149278], [0.136097, 1.854593, 15.238062], [0.136491, 1.851106, 18.33073], [2.74163, 1.951366, 12.154046], [2.745886, 1.959608, 15.238062], [2.743069, 1.956004, 18.328674], [2.731315, 1.942333, 0.044475], [0.143876, 6.082628, 12.16416], [0.1395, 6.067991, 15.238062], [0.139404, 6.073891, 18.321082], [2.954934, 6.281321, 12.161334], [2.956919, 6.281229, 15.238062], [2.956622, 6.276669, 18.321168], [2.95447, 6.274529, -0.021203], [0.200944, 10.030714, 12.107013], [0.186594, 10.015025, 15.238062], [0.189785, 10.018716, 18.326773], [2.776332, 10.129528, 12.092859], [2.810455, 10.108569, 15.238062], [2.810265, 10.110288, 18.332196], [2.788495, 10.134748, 0.054718], [4.323822, -0.044032, 10.618834], [4.321927, -0.000322, 13.699604], [4.326819, 0.004316, 16.781552], [4.329334, 0.013412, 19.870836], [1.510543, 3.882352, 13.699087], [1.513977, 3.885846, 16.781552], [1.50446, 3.874119, 19.861761], [4.417794, 4.044286, 10.630076], [4.416765, 4.056503, 13.70001], [4.414574, 4.054143, 16.781552], [4.41653, 4.042261, 19.860287], [-1.207733, 8.101961, 13.695441], [-1.205242, 8.082825, 16.781552], [-1.205884, 8.098193, 19.862491], [1.402449, 8.27223, 10.618261], [1.384608, 8.216847, 13.691441], [1.381438, 8.207431, 16.781552], [1.387378, 8.220722, 19.870543], [-1.395525, 11.971715, 13.688691], [-1.386282, 11.984936, 16.781552], [-1.38968, 11.976963, 19.870025], [3.020651, 4.134791, 12.164141], [3.024133, 4.14363, 15.238062], [3.021041, 4.134388, 18.321664], [-0.002822, 8.041603, 12.158538], [-0.011925, 8.022356, 15.238062], [-0.009899, 8.032841, 18.321402], [0.001649, 8.039088, -0.017035], [1.298508, 1.809985, 10.600632], [1.314534, 1.811852, 13.687661], [1.319384, 1.822645, 16.781552], [1.303206, 1.810033, 19.888741], [1.605604, 10.193481, 13.679091], [1.597009, 10.188692, 16.781552], [1.610438, 10.202852, 19.889164], [4.347046, 0.988825, 12.144752], [4.357974, 1.011979, 15.238062], [4.355757, 1.01244, 18.324417], [-1.434789, 10.962016, 12.144431], [-1.42324, 10.978329, 15.238062], [-1.421381, 10.977474, 18.32414], [-1.427343, 10.982762, 0.009998], [0.05696, 5.053986, 10.632503], [0.063791, 5.051583, 13.697448], [0.061855, 5.051211, 16.781552], [0.057891, 5.050221, 19.857173], [3.007645, 7.290243, 13.69961], [3.004398, 7.287177, 16.781552], [3.007686, 7.289796, 19.856511]]}}, "run_times": ["r²SCAN relaxation of a strained layer in the DFT code, 2 runs (20 atoms): 73 to 98 s each on 16 vCPUs (Intel Xeon).", "r²SCAN bands and permittivity of a strained layer in the DFT code, 2 runs (20 atoms): 114 to 154 s each on 16 vCPUs (AMD EPYC, Intel Xeon).", "r²SCAN, HSE06, dielectric-dependent hybrid and spin–orbit levels of a strained layer in the DFT code, 2 runs (20 atoms): 81 to 131 s each on 16 vCPUs (AMD EPYC, Intel Xeon).", "r²SCAN relaxation of the superlattice (140 atoms): 166 s on 16 vCPUs (AMD EPYC)."]}